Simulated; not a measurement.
{"step": "Ru(Me-amd)* → Ru* + Me-amd*", "covered_by": "O*, 18 in the cell, or 13.3 a nm²", "abbreviations": {"Me-amd": "N,N'-dimethylacetamidinate, C4H9N2"}, "face": "Ru(10-15)", "about": "Part of a network of reactions for the thermal atomic layer deposition of Ru on itself. The slab was cut from the crystal at rev-vdW-DF2's lattice (a = 2.711, c = 4.276 Å), and is 7.2 Å thick, with its lowest 50% of atoms held. It has narrow (0001) terraces, between steps of both close-packed sorts. In rev-vdW-DF2's tests of this slab with Cl, CO and an adatom, a finer k-mesh than the energies' moved an energy of adsorption by up to 0.01 eV (0.6%), a wider cell (where the site was the same) by 0.01 eV (0.6%), and more held layers by 0.13 eV (7.0%), where the percentages are of those energies' mean size.", "method": "Plane-wave PAW DFT in our DFT code. rev-vdW-DF2 made the structures and vibrations, from starts that learned potentials proposed, and r²SCAN+rVV10, optB88-vdW and RPBE are single points on those structures. optB88-vdW is close kin to rev-vdW-DF2, so their agreement shows little. RPBE has no dispersion, so it binds large fragments too weakly, to the slab and to each other. A star marks what is adsorbed. Energies are electronic, with no zero-point energy unless they say so. PET-MAD ran with D3 dispersion. The slab is Ru80, with its lowest 40 atoms held, in a cell of 1.35 nm² by 25 Å, with a dipole correction. Its k-mesh is 2×2 shifted for structures and 3×3 for energies, which are extrapolated from a Gaussian smearing of 0.2 eV. Each energy had a search for lower electronic states. rev-vdW-DF2's also tested for a magnet, and the other methods have spin only where it found one. In a bond or a structure the slab's atoms are marked (s) and the layer's (l), and z is from the slab's highest atom under the layer alone. Atoms count as bonded within 1.22 times the sum of their covalent radii plus 0.1 Å, and hollows of different stacking aren't told apart. Wavenumbers are with the slab held still, so by the reduced mass the stretch of a bond to one of its atoms is too low, by up to about half where that atom is much the lighter. The layer is held still too, so the stretch of a heavy atom's bond to one of its light atoms can be several times too low. The layer's copies are spectators, and whatever the equation names is added to them. Every structure has that same count, which stay whole on the slab but are arranged anew, and its energy is taken against the layer alone, as its own search arranged it, which needn't be the lowest way. What is added can squeeze the spectators into the rest of a small cell, which can cost more than on a wide face at this coverage. Only a metal atom that is added, bare or in a complex, may bond to spectators, and not if one of its ligands is their like. Any other bond to one counts as another species, and so as another step. Whether such a layer would form, or last at a process's temperature, isn't tested here. Each reactant and product is at its lowest found, in a cell of its own with the whole layer.", "the_layer_alone_in_rev-vdW-DF2": {"copies_by_their_bonds": {"O to 3 Ru": 13, "O to 2 Ru": 5}}, "search": "The learned potential PET-MAD began 32 scans, tried tops in 80 further arrangements of the spectators, and refined the lowest. Another search began from a low pose of Ru(Me-amd)* that DFT had relaxed. DFT tried only the lowest few paths, and a lower one may exist. Moves between sites, of the spectators too, are taken to be faster than the step.", "known_errors": ["Against 15 barriers of small molecules on Ru, Rh, Ir and NiAl, derived from measurements (three are those of functionals that match molecular beams, one of them RPBE), the mean absolute error was 0.41 eV (46% of the mean size) in rev-vdW-DF2, 0.50 (55%) in r²SCAN+rVV10, 0.35 (39%) in optB88-vdW and 0.16 (18%) in RPBE. On average rev-vdW-DF2 put the 7 from the gas 0.56 eV (77%) too low, the 5 splittings on the surface 0.29 eV (31%) too low and the 3 recombinations 0.28 eV (22%) too high. In rev-vdW-DF2, 29 differences between them of over 0.2 eV (0.87 on average) were 58% off, and 86% had the right sign. So rev-vdW-DF2 missed our pass mark (0.2 eV and 25%, with differences under 50% off and 85% right in sign). RPBE met it. Trends between faces are barely tested. No measured case had a halogen, a precursor or a large ligand, or was on Mo or a silicide.", "In all 26 whole reactions that were checked against tabulated enthalpies (of metal halides, carbonyls and RuO₄), all four methods put the way from the gaseous precursor to the film too far uphill, by a mean 1.6 to 1.9 eV a molecule (47% to 57% of the mean size). Their spread doesn't show this error, and how it's shared among the steps is unknown.", "That check is of clean faces. Among spectators only two values were checked, water's binding among O on Ru and CO's barrier to burning among O on Rh (with 0.44 of a layer, against the measured 0.5), and the mean absolute error was 0.18 eV (20% of the mean size) in rev-vdW-DF2, 0.33 (37%) in r²SCAN+rVV10, 0.18 (21%) in optB88-vdW and 0.27 (30%) in RPBE. These are too few for a pass.", "A lower arrangement may exist. A fragment that is no step's reactant has seldom had such a start.", "Of 161 random states and tops on covered faces, a search twice as long from another seed found one lower by over 0.1 eV for 29 (18%), by 1.12 eV at most, and only a higher one for 25. It found one for 1 of the 2 that had none.", "In 14 random cases with no spin in the narrower cells, VASP's r²SCAN+rVV10 gave the saddles' heights over their two ends within 0.008 eV of this program's on average (1.0% of their mean size), and 0.04 eV at worst."], "outcome": "On the lowest proposed path DFT found no saddle, and its products relaxed straight back to the reactants. The path may rise further, so the barrier is a lower bound for it. The top is no stationary point: DFT relaxed it with its reacting coordinates held where PET-MAD's path was highest, and with springs on any other bond within the adsorbate that was about to part.", "top_above_the_products_eV": {"covered": {"r²SCAN+rVV10": -0.07, "optB88-vdW": -0.01, "RPBE": 0.01}, "clean": {"rev-vdW-DF2": 0.41, "r²SCAN+rVV10": 0.47, "optB88-vdW": 0.4, "RPBE": 0.3}}, "rates": {"about": "By transition-state theory, at kT/h over the highest in free energy of the top and the two sides, with no tunnelling, diffusion or count of equivalent paths. Where two fragments meet, a constant is per site, and is to be multiplied by both coverages. The adsorbate's atoms vibrate harmonically on a rigid slab, with imaginary modes and those under 50 cm⁻¹ raised to that, which understates the entropy of what is loosely bound. They leave out the layer's own vibrations and the entropy of its arrangements. The reactants apart have no energy here, so no rise to them is counted.", "°C": [200, 300, 400], "backward": {"rev-vdW-DF2_zero_point_change_to_the_top_eV": -0.02, "rev-vdW-DF2_prefactor_over_the_top_at_300_°C_per_s": "1.1e+12", "log10_rate_constant_per_s": {"rev-vdW-DF2": [12.7, 12.6, 12.5], "r²SCAN+rVV10": [13.0, 12.8, 12.7], "optB88-vdW": [12.3, 12.3, 12.3], "RPBE": [12.1, 12.1, 12.1], "range": [0.9, 0.7, 0.6], "range_without_RPBE": [0.7, 0.5, 0.4]}}}, "in_rev-vdW-DF2": {"apart": {"Ru*": "Ru to 5 Ru; Ru to a spectator's O (×2)", "Me-amd*": "N to 1 Ru (×2)"}, "along_the_path": {"before": {"eV_against_the_top_on_the_structures_mesh": -0.36, "parting_Ru1–N6_Å": 2.15, "bonded": "Ru to 5 Ru; N to 1 Ru (×2); Ru to a spectator's O (×2)"}, "top": {"eV_against_the_top_on_the_structures_mesh": 0.0, "parting_Ru1–N6_Å": 2.65, "bonded": "Ru to 5 Ru; N to 1 Ru (×2); Ru to a spectator's O (×2)"}}, "at_the_top": {"bonds_to_the_slab_Å": {"Ru1–Ru(s)": [2.6, 2.61, 2.61, 2.69, 2.77], "N6–Ru(s)": [2.1], "N12–Ru(s)": [2.12]}, "own_bonds_Å": {"C2–N6": 1.48, "N6–C7": 1.37, "C7–C8": 1.51, "C7–N12": 1.31, "N12–C13": 1.47}, "bader_charge_e": 0.94, "bader_charges_e": {"Ru1": 0.94, "C2": 0.31, "N6": -1.01, "C7": 1.02, "C8": 0.02, "N12": -1.06, "C13": 0.33}, "work_function_eV": {"the_layer_alone": 6.83, "with_it": 5.21}, "wavenumbers_cm-1": "47 111 131 142 168 193 218 223 229 247 272 286 337 352 379 407 543 577 635 812 952 995 1013 1061 1076 1088 1093 1132 1292 1348 1376 1396 1408 1417 1427 1433 1439 1454 1510 2924 2930 2947 2983 3004 3009 3011 3051 3060", "to_the_nearest_spectators_Å": ["Ru1–O(l) 1.82", "Ru1–O(l) 1.82", "N6–O(l) 2.57"], "structure_Å": "Ru1 0.00 0.00 0.49; C2 2.09 1.21 2.96; H3 1.60 1.33 3.93; H4 2.22 0.14 2.76; H5 3.08 1.69 3.01; N6 1.30 1.84 1.89; C7 0.63 2.97 2.27; C8 -0.27 2.87 3.48; H9 0.12 3.42 4.35; H10 -1.25 3.29 3.22; H11 -0.42 1.82 3.75; N12 0.70 4.09 1.59; C13 0.05 5.26 2.19; H14 0.38 6.18 1.68; H15 0.33 5.36 3.25; H16 -1.05 5.21 2.10; Ru(s) 0.24 -1.34 -1.73; Ru(s) -0.05 1.34 -1.75; Ru(s) -2.18 -0.17 -0.94; Ru(s) 2.44 -1.10 -0.22; Ru(s) 2.07 1.64 -0.05; Ru(s) 1.84 4.32 -0.18; O(l) -1.72 0.43 0.90; O(l) 1.17 -1.16 1.26; O(l) 3.16 3.11 0.66"}}, "notes": ["In rev-vdW-DF2 the minimum just before the top lies 0.94 eV below the lowest state that the reactant's own search found, so no energy or rate is taken from that state.", "The clean face's top is no saddle.", "Where a top lies below the reactants or the products, the barrier is only the rise to the higher of those."], "notes_on_the_results": {"doubts": ["Another path has a saddle in rev-vdW-DF2, at +1.76 eV from this top."]}, "run_times": ["a search for a fragment's layers with the learned potential PET-MAD (112 atoms): 3,385 s on 16 vCPUs (AMD EPYC).", "anneals by molecular dynamics, and relaxations with a learned potential, and not DFT (98 atoms): 121 s on one shared H100.", "relaxations with a learned potential, and not DFT (98 atoms): 1 s on one shared H100.", "rev-vdW-DF2 relaxation of a slab in our DFT code, 5 runs (98 atoms): 94 to 294 s each on 16 vCPUs (AMD EPYC, Intel Xeon).", "rev-vdW-DF2 single point on a slab in our DFT code, with a search for lower electronic states, 4 runs (98 to 114 atoms): 41 to 1,660 s each on 16 vCPUs (AMD EPYC, Intel Xeon).", "a search for a fragment's poses with the learned potential PET-MAD (96 atoms): 1,435 s on 16 vCPUs (Intel Xeon).", "a search for a step's saddles with the learned potential PET-MAD, 3 runs (96 to 114 atoms): 2,312 to 4,219 s each on 16 vCPUs (Intel Xeon).", "a search for a fragment's poses among spectators with the learned potential PET-MAD (114 atoms): 583 s on 16 vCPUs (AMD EPYC).", "rev-vdW-DF2 search for a saddle and its ends in our DFT code, with the learned potential PET-MAD choosing the steps, 2 runs (114 atoms): 1,109 to 6,318 s each on 16 vCPUs (Intel Xeon).", "r²SCAN+rVV10 single point on a slab in our DFT code, with a search for lower electronic states, 2 runs (98 to 114 atoms): 784 to 934 s each on 16 vCPUs (Intel Xeon).", "optB88-vdW single point on a slab in our DFT code, with a search for lower electronic states, 2 runs (98 to 114 atoms): 88 to 148 s each on 16 vCPUs (AMD EPYC, Intel Xeon).", "RPBE single point on a slab in our DFT code, with a search for lower electronic states, 2 runs (98 to 114 atoms): 93 to 127 s each on 16 vCPUs (Intel Xeon).", "rev-vdW-DF2 force constants of an adsorbate by finite differences in our DFT code, 3 runs (114 atoms): 1,146 to 2,067 s each on 16 vCPUs (Intel Xeon)."]}